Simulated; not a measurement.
{"formula": "Au", "space_group": "Fm-3m", "property": "sound speeds, the Debye temperature, and rough estimates of the thermal conductivity", "method": {"name": "Christoffel's equation for sound, starting from the crystal as relaxed in LDA", "program": "dft", "run_in": "LDA", "by_quantity": ["Debye temperature, longitudinal speed of sound, transverse speed of sound: LDA, from the elastic constants"], "in_general": "The elastic constants, from strained cells in the ground state's own method, give the speeds and the Debye temperature. Cahill's model gives the conductivity of a glass, and Slack's formula a rough one for the crystal, with no scattering calculated and the anharmonicity guessed from Poisson's ratio. In our test on 51 measured crystals, with r²SCAN's elastic constants, Slack's was typically off by a factor of 2.6, either way. The ground state's own program gives the stresses. Our own scripts fit the elastic constants to them, and apply the published formulas."}, "values": {"longitudinal_sound_speed_of_a_polycrystal_in_km/s": 3.4, "shear_sound_speed_of_a_polycrystal_in_km/s": 1.12, "Debye_mean_of_the_sound_speeds_in_km/s": 1.27, "highest_sound_speed_in_any_direction_in_km/s": 3.52, "lowest_sound_speed_in_any_direction_in_km/s": 0.84, "acoustic_impedance_of_a_polycrystal_in_MRayl": 67.2, "Debye_temperature_from_the_elastic_constants_in_K": 148, "least_lattice_thermal_conductivity_at_300_K_by_Cahill's_model_in_W/(m_K)": 0.46, "lattice_thermal_conductivity_at_300_K_by_Slack's_formula_in_W/(m_K)": null}, "structure": {"cell": {"a": 4.047}, "sites": [["Au", "4a", 0, 0, 0]], "relaxed_in": "LDA", "starting_structure": "a measured one from the Crystallography Open Database"}, "notes_on_the_results": {"notes": ["Sound, from the elastic constants by the DFT code's LDA: in a polycrystal 3.40 km/s lengthwise and 1.12 in shear, from a bulk modulus of 195 GPa, a shear modulus of 24.9 GPa and a density of 19.74 g/cm³. Its acoustic impedance is 67.2 MRayl.", "The three waves' speeds in km/s are 3.29, 1.37 and 1.37 along a. Over all directions they range from 0.84 to 3.52.", "Debye temperature: 148 K, from a mean speed of 1.27 km/s, which is over the single crystal's directions and weights the slowest waves most.", "Cahill's model gives 0.46 W/(m K) at 300 K for the conductivity that its lattice would have as a glass, which is roughly the least that it could have.", "In LDA it is a metal, whose electrons carry and scatter heat, so Slack's estimate is left out."]}, "run_times": {"this_calculation": ["LDA relaxation in a fixed cell for the elastic constants, 2 runs (1 atom, 28×28×28 k-mesh, 1 step): 7 to 10 s each on 4 vCPUs (Intel Xeon)."]}}